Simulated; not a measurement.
{"formula": "HfRuIrAl", "space_group": "F-43m", "property": "Raman spectrum", "method": {"name": "harmonic modes at Γ, from force constants, Born charges and Raman tensors by perturbation theory in r²SCAN, with Placzek's formula for a powder's areas at 532 nm and 300 K, off resonance", "program": "The DFT code, with our own scripts for the modes, their symmetries and their areas", "known_error": "In our tests on 40 insulators, half of 110 measured Raman lines were met within 1.4%, and nine in ten within 7%."}, "notes": ["Strongest means of largest area. Widths aren't calculated, and a narrow line may stand taller.", "Stability away from Γ wasn't calculated.", "The values leave out spin–orbit coupling.", "The remaining notes are on the crystal's structure and ground state.", "The ground state's two gaps alone don't show whether spin–orbit coupling has inverted the bands.", "In an intermetallic compound, boride, carbide or silicide of a transition metal, the gap in r²SCAN can be too wide as well as too narrow."], "caution": "Some of these results are doubtful; see the notes after them.", "structure": {"cell": {"a": 6.249}, "sites": [["Hf", "4a", 0, 0, 0], ["Ru", "4c", 0.25, 0.25, 0.25], ["Ir", "4d", 0.75, 0.75, 0.75], ["Al", "4b", 0.5, 0.5, 0.5]], "relaxed_in": "r²SCAN", "starting_structure": "a calculated one from the Alexandria database"}, "values": {"lines_allowed_by_symmetry": 3, "strongest_line_cm-1": null, "strongest_line_percent_of_area": null, "strongest_line_efficiency_1e-9_per_cm_per_sr": null, "total_efficiency_1e-9_per_cm_per_sr": null, "lines": [{"frequency_cm-1": 175, "symmetry": "T2", "area_percent_of_strongest": null, "kinetic_energy_and_motion": "Hf 52%, Ir 47%"}, {"frequency_cm-1": 215, "symmetry": "T2", "area_percent_of_strongest": null, "kinetic_energy_and_motion": "Ru 76%"}, {"frequency_cm-1": 283, "symmetry": "T2", "area_percent_of_strongest": null, "kinetic_energy_and_motion": "Al 93%"}], "optical_modes_by_where_symmetry_allows_them": {"Raman and infrared": "3T2"}, "mean_electronic_permittivity": null}, "ground_state": {"method": "r²SCAN", "program": "dft", "energy_above_hull_meV_per_atom": 0, "magnetic_order": "none"}, "notes_on_the_results": {"notes": ["In r²SCAN the crystal has almost no gap, so any laser would be in resonance.", "In r²SCAN the least direct gap is only 0.23 eV, under our limit of 0.3 eV, below which the response to a field may not be converged.", "In r²SCAN the least direct gap is only 0.23 eV, under our limit of 0.7 eV, below which a response of third order depends strongly on the gap, and may not be converged. So the lines' areas, the permittivity and any longitudinal frequency are unsettled, and nothing that rests on them counts as a value.", "By the unsettled areas, the line of largest area, at 215 cm⁻¹ and of symmetry T2, has an efficiency of 102418 × 10⁻⁹ per cm and steradian, and 75% of the area of all the transverse lines. Together, they have 137028 × 10⁻⁹ per cm and steradian.", "With a least direct gap of only 0.23 eV in r²SCAN, the Raman strengths are rough, and in our test a gap of 1.2 eV gave ZnO the wrong strongest line. They grow fast as a gap narrows, so any error in the gap shows in them, and a laser of 2.33 eV that is near the real gap, or above it, gives other strengths, by resonance.", "Polar modes are given at their transverse frequencies, with only the Raman area that is scattered within about 15 cm⁻¹ of those. Their longitudinal and oblique waves scatter at other frequencies, up to 298 cm⁻¹, and are left out of the lines, the total and the shares."]}, "run_times": {"this_property": ["r²SCAN DFPT Γ-point phonons with their ground state (4 atoms, 9×9×9 k-mesh): 21 s on 4 vCPUs (AMD EPYC).", "r²SCAN DFPT Γ-point phonons, permittivity and Born charges with their ground state (4 atoms, 9×9×9 k-mesh, 22×22×22 k-mesh for the density and further k-points of its own for the field's response): 77 s on 4 vCPUs (AMD EPYC).", "r²SCAN DFPT Raman tensors and χ⁽²⁾ with their ground state (4 atoms, 5×5×5 k-mesh, 16×16×16 k-mesh for the density and further k-points of its own for the field's response): 9.3 min on 16 vCPUs (AMD EPYC).", "Together these used 2.6 vCPU-hours."]}}